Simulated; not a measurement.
{"formula": "BaNi3FeO8", "space_group": "C2/m", "property": "lattice thermal conductivity", "of": {"temperature_K": 300}, "method": {"name": "the phonons' Boltzmann equation with three-phonon, four-phonon and isotope scattering but none by spins, and wave-like tunnelling between branches, on forces from r²SCAN+U", "program": "The DFT code, phono3py 4.13 and FourPhonon 1.3, with our own scripts for the force constants", "known_error": "In our test of r²SCAN near 300 K on 44 crystals that are bonded in three dimensions, it lay typically 13% above single crystals' measured values and 50% above polycrystals', and one in ten was off by a factor of 2. None of those was a metal or a magnet, or held hydrogen."}, "notes": ["The conductivity is a mean over directions, for the perfect lattice as it is at 0 K, whether or not that survives to this temperature.", "The force constants were fitted to the forces in 52 randomly displaced supercells, with Born charges found by perturbation theory with PBEsol+U, on the crystal as relaxed in that, with a U of 3.5 eV on Fe and 6.2 eV on Ni.", "The forces are those of the antiferromagnetic state that was calculated, at 0 K. Heat that the spins carry is left out, and so is their scattering of phonons. That scattering would lower the lattice's part, above all where the spins are disordered. In our test at 300 K, MnF₂, MnO and MnTe, and NiO and Fe₂O₃ with a U, came out at 0.7 to 1.4 times their measured conductivities, but Cr₂O₃ at 3.4 times.", "The strongest bonds set the cubic forces' share, which says little of a loosely held atom.", "The carriers' medians are weighted by the heat that each mode carries, and that of the free path needn't be the product of the other two. These medians follow whichever modes still carry the heat, so more scattering can raise them.", "The carriers' speed along a direction is only its part that way, and the figures that name no direction are of the mean.", "Branches are counted from the lowest at each wavevector.", "The phonons' mesh has 630 wavevectors, and a listed mode's share of the heat is that of all its equivalent wavevectors together. The modes nearest Γ also stand for the longer waves that the mesh misses, so their shares, and those of the lowest frequencies, depend on the mesh.", "Tunnelling between branches is in the conductivity, and is left out of the shares of the heat and of the medians.", "The crystal is taken as perfectly ordered, and any mixing of its elements on one kind of site, as in a solid solution, would usually lower the conductivity, and greatly if their masses differ widely.", "An element's sites are numbered in the order in which the structure lists them.", "The heat capacity and the diffusivity too are the vibrations' alone.", "Wavevectors q are in the reciprocal axes of the conventional cell.", "The remaining notes are on the crystal's structure and ground state.", "In our tests on oxides, the gap in r²SCAN with a U missed measured ones by 0.5 eV on average, and was about as often too wide as too narrow.", "r²SCAN+U can choose the wrong magnetic order, or give one to a crystal that really has none.", "With a U, an order of the d orbitals can distort a crystal far more than it really does."], "values": {"conductivity_W_per_m_K": 13, "conductivity_by_axis_W_per_m_K": {"a": 15, "b": 19, "c": 7.5}, "principal_conductivities_W_per_m_K": [5.4, 15, 19], "isotopically_pure_conductivity_W_per_m_K": 13, "conductivity_in_100_nm_grains_W_per_m_K": 9.4, "conductivity_by_axis_within_one_100_nm_grain_W_per_m_K": {"a": 11, "b": 14, "c": 4.6}, "frequency_below_which_heat_is_carried_in_100_nm_grains_cm-1": {"50%": 152, "90%": 284}, "percent_of_heat_by_the_lowest_three_branches_in_100_nm_grains": 24, "lattice_thermal_diffusivity_mm2_per_s": 6.0, "isochoric_heat_capacity_MJ_per_m3_K": 2.18, "heat_carriers": {"median_free_path_nm": 26, "median_speed_km_per_s": 3.8, "median_lifetime_ps": 6.4, "percent_of_heat_capacity_that_carries_half_the_heat": 3.4}, "heat_carriers_along_the_best_direction": {"median_speed_km_per_s": 3.3, "median_lifetime_ps": 5.5, "percent_of_heat_capacity_that_carries_half_the_heat": 2.4}, "heat_carriers_along_the_worst_direction": {"median_speed_km_per_s": 2.9, "median_lifetime_ps": 29, "percent_of_heat_capacity_that_carries_half_the_heat": 0.16}, "frequency_below_which_heat_is_carried_cm-1": {"50%": 124, "90%": 261}, "percent_of_heat_by_frequency_cm-1": {"0 to 50": 24, "50 to 100": 16, "100 to 150": 18, "150 to 200": 18, "200 to 250": 12, "250 to 300": 6, "300 to 350": 2, "over 350": 4}, "percent_of_heat_by_branch": {"1": 11, "2": 10, "3": 13, "4": 10, "5": 14, "6": 4, "7 to 39": 38}, "modes_that_carry_the_most_heat": [{"branch": 3, "at": "q = (0, 0, 1/7)", "equivalent_wavevectors": 2, "frequency_cm-1": 39, "speed_km_per_s": 5.1, "lifetime_ps": 69, "percent_of_heat": 1.9}, {"branch": 1, "at": "q = (0, 1/9, 1/7)", "equivalent_wavevectors": 4, "frequency_cm-1": 30, "speed_km_per_s": 3.5, "lifetime_ps": 59, "percent_of_heat": 1.3}, {"branch": 2, "at": "q = (0, 1/9, 0)", "equivalent_wavevectors": 2, "frequency_cm-1": 26, "speed_km_per_s": 3.7, "lifetime_ps": 93, "percent_of_heat": 1.2}, {"branch": 2, "at": "q = (0, 1/9, 1/7)", "equivalent_wavevectors": 4, "frequency_cm-1": 36, "speed_km_per_s": 3.4, "lifetime_ps": 58, "percent_of_heat": 1.2}, {"branch": 1, "at": "q = (1/5, 0, −1/7)", "equivalent_wavevectors": 2, "frequency_cm-1": 24, "speed_km_per_s": 3.9, "lifetime_ps": 70, "percent_of_heat": 1.1}, {"branch": 3, "at": "q = (1/5, 0, −1/7)", "equivalent_wavevectors": 2, "frequency_cm-1": 44, "speed_km_per_s": 4.9, "lifetime_ps": 44, "percent_of_heat": 1.1}, {"branch": 1, "at": "q = (1/5, 0, 0)", "equivalent_wavevectors": 2, "frequency_cm-1": 21, "speed_km_per_s": 3.6, "lifetime_ps": 81, "percent_of_heat": 1.1}, {"branch": 3, "at": "q = (1/5, 0, 0)", "equivalent_wavevectors": 2, "frequency_cm-1": 45, "speed_km_per_s": 5.2, "lifetime_ps": 37, "percent_of_heat": 1.0}], "heat_capacity_weighted_anharmonic_linewidth_percent_of_frequency": 0.91, "cubic_forces_at_classical_thermal_displacements_percent_of_harmonic": 14, "four_phonon_percent_of_heat_carrying_phonons_scattering": 5, "tunnelling_percent_of_conductivity": 2}, "structure": {"cell": {"a": 10.076, "b": 5.657, "c": 7.162, "beta": 118.02}, "sites": [["Ba", "2a", 0, 0, 0], ["Ni", "2c", 0, 0, 0.5], ["Ni", "4f", 0.25, 0.25, 0.5], ["Fe", "2d", 0, 0.5, 0.5], ["O", "4i", 0.2361, 0, 0.6626], ["O", "4i", 0.272, 0, 0.3433], ["O", "8j", 0.0395, 0.2377, 0.3478]], "relaxed_in": "r²SCAN+U (U = 2.4 eV on Ni and 2.5 eV on Fe)", "starting_structure": "a calculated one, made by putting other elements into a structure from the Materials Project or the Crystallography Open Database and relaxing it with the learned potential PET-OMat"}, "ground_state": {"method": "r²SCAN+U", "program": "dft", "energy_above_hull_meV_per_atom": 59, "magnetic_order": "antiferromagnetic"}, "notes_on_the_results": {"notes": ["The direction of the lowest principal value lies along the normal to a and b.", "The conductivity would be 5% higher without four-phonon scattering, and 2% lower in the relaxation-time approximation.", "Our own correction for the longest sound waves, which phono3py's mesh samples poorly, gives 7% of the conductivity.", "The grains' walls are taken to scatter every phonon. The conductivity in grains includes 0.28 W/(m K) of tunnelling, which was calculated again with the walls' scattering added to the modes' widths. The values by axis within one grain include tunnelling.", "By the fitted force constants, the lowest optical mode at Γ is 58 cm⁻¹, moving the atoms mostly along b, with 71% of its kinetic energy on Ba, 16% on Ni (11% on Ni2) and 11% on O; and the lowest mode of the waves that double the cell, at q = (0, 0, 1/2), is 34 cm⁻¹, moving the atoms mostly along b, with 51% of its kinetic energy on Ni (34% on Ni2 and 17% on Ni1), 36% on O (17% on O3 and 10% on O1) and 13% on Fe. Under 40 cm⁻¹ the fit can be off by tens of cm⁻¹, and can hide a weak instability. A mode can be low because its atoms are heavy, so these shares needn't show which atom is held most loosely.", "A separate calculation of its harmonic spectrum, by frozen waves, found no imaginary mode at its own wavevectors.", "The remaining notes are on the crystal's structure and ground state.", "The crystal's relaxation began in space group R-3m with 13 atoms in the primitive cell, and didn't keep that symmetry."]}, "run_times": {"this_property": ["Drawing of randomly displaced supercells: 3 s on 4 vCPUs (AMD EPYC).", "r²SCAN+U single point, 58 runs (spin-polarised): from 50 s (78 atoms, 2×2×2 k-mesh) to 16 min (130 atoms, 8 k-points) on 16 vCPUs (AMD EPYC), summing to 2.3 h.", "PBEsol+U single point, 2 runs (26 atoms, 30 k-points, spin-polarised): 21 to 27 s each on 4 vCPUs (AMD EPYC).", "PBEsol+U single point (26 atoms, 120 k-points, spin-polarised): 23 s on 16 vCPUs (AMD EPYC).", "PBEsol+U search for the lowest filling of the orbitals (26 atoms, 9 k-points, spin-polarised, light settings): 3.1 min on 4 vCPUs (AMD EPYC).", "PBEsol+U relaxation (26 atoms, 50 k-points, spin-polarised, 8 steps): 27 s on 16 vCPUs (AMD EPYC).", "PBEsol+U single point with band energies, 2 runs (26 atoms, 120 k-points, spin-polarised): 28 s (bands at 45 k-points) and 53 s (bands at 147 k-points) on 16 vCPUs (AMD EPYC).", "PBEsol+U DFPT permittivity and Born charges with their ground state (26 atoms, 120 k-points, further k-points of its own for the field's response, spin-polarised): 3.1 min on 16 vCPUs (AMD EPYC).", "phono3py and FourPhonon, phonon Boltzmann transport with three-phonon scattering and randomly sampled four-phonon processes, after a fit of force constants to given forces (13 atoms, 630 three-phonon q-points): 8.2 min on 16 vCPUs (AMD EPYC).", "Together these used 40 vCPU-hours."]}}